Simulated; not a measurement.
{"formula": "Zn2SnGeAs4", "space_group": "I-4", "property": "vacancy", "of": {"defect": "Sn vacancy", "ends_as": "As on Sn's site beside a vacancy of As", "charge": 0}, "method": {"name": "r²SCAN supercell, relaxed in a fixed cell", "program": "dft", "known_error": "In 25 pure metals the vacancy's energy was 0.3 eV from the measured one on average and up to 1.1 eV off, and five vacancies other than O's in compounds with a gap were 0.2 to 1.1 eV too low; no alloy or metallic compound was checked, and of magnetic compounds only two oxides, whose O vacancies were 0.3 and 0.9 eV too high."}, "notes": ["It is in a supercell of 64 atoms that repeats every 11.5 Å.", "In the compound the chemical potential of Sn is at most its element's, and wherever it is lower, the vacancy costs less by as much.", "Only the neutral defect was calculated, though in a crystal with a gap a charged one may cost less.", "The values leave out spin–orbit coupling."], "caution": "Some of these results are doubtful; see the notes after them.", "values": {"formation_energy_with_its_atom_put_in_its_element_eV": 2.12, "element_as": "grey Sn (space group Fd-3m)", "change_of_net_moment_muB": 0.0}, "structure": {"cell": {"a": 5.768, "c": 11.494}, "sites": [["Zn", "2a", 0, 0, 0], ["Zn", "2c", 0, 0.5, 0.25], ["Sn", "2b", 0, 0, 0.5], ["Ge", "2d", 0, 0.5, 0.75], ["As", "8g", 0.236, 0.2392, 0.8698]], "relaxed_in": "r²SCAN", "starting_structure": "a calculated one from the Open Quantum Materials Database"}, "ground_state": {"method": "r²SCAN", "program": "dft", "energy_above_hull_meV_per_atom": 6, "magnetic_order": "none"}, "notes_on_the_results": {"notes": ["With no atom moved, it would take 4.07 eV in a run without spin, and perhaps far less with spin.", "Relaxing moves the nearest atoms: 4 As by 0.13 to 2.44 Å inwards. One As atom moves into the empty site and leaves its own, so the defect is an antisite beside a vacancy of As. The distances that shorten by 0.4 Å or more, to under 3.6 Å, are 3 As–As from 4.26 to 2.50 Å.", "The crystal's gap in r²SCAN is 0.48 eV, and the vacancy leaves no level deep in it, and no free electrons or holes.", "A learned potential (PET-OMat) gave DFT its first guess, and found no other low minimum by pushing the atoms around this vacancy. Five further starting structures for DFT had a new bond or two between the vacancy's anions, or one anion moved into the empty site. One of the second kind gave the lowest form. Also relaxed: the same site from its first guess, 1.45 eV higher (its largest move is As's 0.32 Å); the same site from a starting structure with bonded anions, 1.58 eV higher (its largest move is As's 0.85 Å and its shortest new contact is As–As at 2.62 Å); the same site from a starting structure with bonded anions, 1.79 eV higher (its largest move is As's 0.83 Å and its shortest new contact is As–As at 2.63 Å).", "The remaining notes are on the crystal's structure and ground state.", "In r²SCAN, a gap as narrow as this crystal's is often half the real one, or less."]}, "run_times": {"this_property": ["The learned potential PET-OMat, relaxations of a supercell with a vacancy (63 atoms, 1 defect position): 27 s on 16 vCPUs (AMD EPYC).", "r²SCAN relaxation in a fixed cell, 5 runs (63 atoms, 9 k-points): from 89 s (7 steps) to 5.8 min (8 steps) on 4 vCPUs (Intel Xeon), summing to 15 min.", "r²SCAN relaxation in a fixed cell, 2 runs (63 atoms, 9 k-points): 7 s (7 steps) and 7 s (8 steps) on one H100 GPU.", "r²SCAN relaxation in a fixed cell (64 atoms, 9 k-points, 6 steps): 69 s on 16 vCPUs (AMD EPYC).", "r²SCAN single point, 14 runs: from 7 s (8 atoms, 72 k-points) to 11 min (63 atoms, 9 k-points, spin-polarised) on 4 vCPUs, summing to 62 min.", "r²SCAN single point, 3 runs (63 atoms): from 35 s (9 k-points, spin-polarised) to 1.9 min (32 k-points) on 16 vCPUs, summing to 3.1 min.", "Together these used 6.4 vCPU-hours and 13 s of an H100.", "Its runs, timed or not, include those on the perfect crystal, but not any shared ones behind its element's energy."]}}